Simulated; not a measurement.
{"formula": "CaSnGeO5", "space_group": "C2/c", "property": "dielectric response", "method": {"name": "r²SCAN perturbation theory, at 0 K", "program": "dft", "known_error": "In our tests against measurements, in r²SCAN, electronic permittivities of main-group and closed-shell compounds were typically 4% too high (65 crystals), and static ones under 20 were 4% off (85, mostly measured at room temperature)."}, "notes": ["The indices and the reflectance, at normal incidence, hold well below the gap and above the vibrations, and the polarisability is by Clausius and Mossotti's relation. A single permittivity is a mean over directions, and the single index and the reflectance follow from the mean electronic permittivity. The principal indices are listed lowest first, and the birefringence is their spread.", "Tensors have x along a and y in the plane of a and b, and a Born tensor is that of the atom at its site's listed position, with a row for each direction of the field. An element's sites are numbered in the structure's order.", "The listed frequencies are harmonic, at Γ and transverse, with each degenerate set given once. Stability away from Γ wasn't calculated.", "The values leave out spin–orbit coupling.", "The remaining notes are on the crystal's structure and ground state.", "The gap in r²SCAN is typically 20 to 30% too narrow, by our tests."], "structure": {"cell": {"a": 6.788, "b": 9.097, "c": 7.264, "beta": 113.49}, "sites": [["Ca", "4e", 0, 0.3324, 0.25], ["Sn", "4a", 0, 0, 0], ["Ge", "4e", 0, 0.6807, 0.25], ["O", "4e", 0, 0.085, 0.25], ["O", "8f", 0.1132, 0.2098, 0.6179], ["O", "8f", 0.1796, 0.4417, 0.9232]], "relaxed_in": "r²SCAN", "starting_structure": "a calculated one from the Alexandria database"}, "values": {"static_permittivity": 13.3, "electronic_permittivity": 3.45, "ionic_permittivity": 9.8, "refractive_index": 1.86, "principal_refractive_indices": [1.83, 1.858, 1.884], "birefringence": 0.054, "reflectance_below_the_gap": 0.09, "electronic_polarisability_Å3_per_formula_unit": 11.0, "static_permittivity_tensor": [[12.1, 0, -3.5], [0, 9.8, 0], [-3.5, 0, 17.9]], "electronic_permittivity_tensor": [[3.35, 0, 0.02], [0, 3.55, 0], [0.02, 0, 3.45]], "born_charges_e": [{"site": "Ca", "mean": 2.49, "tensor": [[2.47, 0, 0.13], [0, 2.78, 0], [0.06, 0, 2.21]]}, {"site": "Sn", "mean": 4.19, "tensor": [[4.09, 0.26, -0.23], [0.34, 4.16, -0.12], [0.37, 0.07, 4.31]]}, {"site": "Ge", "mean": 3.25, "tensor": [[3.08, 0, 0.42], [0, 3.54, 0], [-0.24, 0, 3.13]]}, {"site": "O1", "mean": -2.02, "tensor": [[-1.6, 0, 0.53], [0, -2.02, 0], [0.43, 0, -2.46]]}, {"site": "O2", "mean": -1.98, "tensor": [[-1.83, 0.29, 0.15], [0.27, -2.27, -0.49], [0.18, -0.47, -1.82]]}, {"site": "O3", "mean": -1.97, "tensor": [[-2.19, -0.46, -0.58], [-0.41, -1.96, -0.25], [-0.49, -0.32, -1.77]]}], "infrared_active_frequencies_cm-1": [75, 128, 130, 175, 207, 218, 227, 233, 248, 264, 268, 295, 298, 369, 392, 416, 431, 458, 527, 706, 734, 742, 785, 812], "permittivity_that_each_adds": [3.68, 0.15, 0.03, 0.52, 0.66, 0.26, 0.01, 0.74, 0.1, 0.83, 0.06, 0.6, 0.32, 0.26, 0.19, 0.19, 0.14, 0.23, 0.12, 0.25, 0.2, 0.25, 0.01, 0.0], "other_optical_frequencies_cm-1": [47, 114, 138, 146, 188, 230, 251, 264, 269, 314, 328, 413, 430, 435, 469, 509, 669, 704, 730, 814, 841], "highest_polar_longitudinal_frequency_cm-1": 838}, "ground_state": {"method": "r²SCAN", "program": "dft", "energy_above_hull_meV_per_atom": 0, "magnetic_order": "none"}, "notes_on_the_results": {"notes": ["Of the 9.80 that the ions add to the mean permittivity, 3.68 comes from the vibration at 75 cm⁻¹ (kinetic energy 79% Ca and 15% Sn) and 0.83 from that at 264 cm⁻¹ (58% O and 37% Sn). The polar vibrations' mean frequency, weighted by what each adds and taken over inverse squares, is 115 cm⁻¹.", "The lowest optical vibration's kinetic energy is 68% Ca and 29% O, and the highest one's 92% O.", "The structure's symmetry forbids piezoelectricity."]}, "run_times": {"this_property": ["r²SCAN DFPT Γ-point phonons, permittivity and Born charges with their ground state (16 atoms, 48 k-points, further k-points of its own for the field's response): 38 s on 16 vCPUs (AMD EPYC)."]}}